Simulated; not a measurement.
{"formula": "K2NiCl3F", "space_group": "Immm", "property": "refractive index and optical absorption", "method": {"name": "r²SCAN+U by independent particles, moved to HSE06's gap, without excitons, local fields, phonons or spin–orbit coupling", "program": "dft", "known_error": "We have no test on magnets, and in our tests on 54 other crystals with direct gaps over 1.2 eV, it missed the refractive index measured below the gap by 3% on average."}, "notes": ["In a magnet one shift for all transitions is crude, and those within an ion's own shell, which colour many such crystals, are missing.", "The onsets share the error of HSE06's gap. In our tests on 44 magnetic insulators of 3d metals, HSE06 missed the measured gap, mostly an edge of absorption, by 0.7 eV on average, and was usually too wide.", "The remaining notes are on the crystal's structure and ground state.", "In our tests on five chlorides and bromides, the gap in r²SCAN with a U was up to 1.5 eV too narrow. We have tested no fluoride, whose gap may be several eV too narrow.", "r²SCAN+U can choose the wrong magnetic order, or give one to a crystal that really has none."], "values": {"refractive_index_at_long_wavelengths": 1.66, "electronic_permittivity": 2.74, "refractive_index_at_589_nm": 1.68, "refractive_index_at_589_nm_by_polarisation": {"along a": 1.62, "along b": 1.72, "along c": 1.7}, "birefringence_at_long_wavelengths": 0.085, "birefringence_at_589_nm": 0.097, "abbe_number": 39, "onset_of_direct_absorption_at_1_per_μm_eV": 4.87, "onset_above_band_gap_eV": 0.12, "onset_of_direct_absorption_at_10_per_μm_eV": 4.91, "direct_absorption_at_589_nm_per_μm": 0, "efficiency_of_an_ideal_solar_cell_0.5_μm_thick_by_direct_absorption_percent": 0.0}, "structure": {"cell": {"a": 4.076, "b": 4.879, "c": 15.768}, "sites": [["K", "4i", 0, 0, 0.3555], ["Ni", "2a", 0, 0, 0], ["Cl", "2d", 0.5, 0, 0.5], ["Cl", "4i", 0, 0, 0.1552], ["F", "2b", 0, 0.5, 0.5]], "relaxed_in": "r²SCAN+U (U = 2.4 eV on Ni)", "starting_structure": "a calculated one from the Alexandria database"}, "ground_state": {"method": "r²SCAN+U", "program": "dft", "energy_above_hull_meV_per_atom": 25, "magnetic_order": "antiferromagnetic"}, "notes_on_the_results": {"notes": ["Every transition is moved up by 1.04 eV, which makes the least direct gap 4.87 eV, as in HSE06. The band gap in HSE06 is 4.75 eV, and without phonons nothing is absorbed between the two.", "The transition across r²SCAN+U's least direct gap is weak: its Kane energy 2|p|²/m is 0.55 eV, as a mean over polarisations (0.01 along a, 1.6 along b and 0.00 along c). No transition at that point up to 3.0 eV higher has a mean Kane energy of 1 eV. But absorption is strong just above that gap, so the transition across the least direct gap doesn't describe the edge.", "Some polarisation reaches 1 per μm at 4.87 eV, and at 5.15 eV all of them do, a spread of 0.29 eV. By axis, it is first reached at 5.15 eV along a, 4.87 eV along b and 4.93 eV along c.", "Up to 12 eV, the mean ε₂, smoothed by 0.1 eV, has peaks of 1.0 at 5.0 eV, 1.3 at 5.8 eV, 0.81 at 7.3 eV and 3.1 at 9.5 eV."]}, "run_times": {"this_property": ["HSE06 single point with band energies (14 atoms, 20 k-points, bands at 4 k-points, spin-polarised): 24 s on 16 vCPUs (Intel Xeon).", "r²SCAN+U single point with independent-particle optics (14 atoms, 135 k-points, 133 bands, k·p interpolation between the k-points, spin-polarised): 57 s on 16 vCPUs (Intel Xeon).", "r²SCAN+U single point with independent-particle optics (14 atoms, 135 k-points, 1 k-point for the optics, 41 empty bands, spin-polarised): 32 s on 16 vCPUs (Intel Xeon).", "Together these used 30 vCPU-minutes."]}}